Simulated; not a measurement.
{"material": "amorphous Tm₁O₁.₂₉N₀.₁₄ on Ge", "family": "amorphous insulators on silicon, germanium and other cubic channels", "design": {"channel": "Ge", "host": "Tm", "guest": null, "share": 0.5, "nitrogen": 0.1}, "what": "one periodic stack of partly crystallised Tm₁O₁.₂₉N₀.₁₄ and Ge(001), with two interfaces", "formula": "Tm51Ge88N9O79", "method": "A stack is periodic, with two abrupt interfaces on Ge(001), and has no native oxide, interlayer, hydrogen or fixed charge. The insulator has just enough extra anions to take the electrons of the faces' cut bonds. The insulator was melted and quenched between the faces by the learned potential PET-MAD, with every mass set to 25 u, under restraints that keep the channel whole, its back bonds free of anions, the anions apart and the film unpolarised. Then r²SCAN relaxed it for up to about eight steps at one k-point, with the channel's inner planes held, and lined up the two sides by the potentials at their atoms. The insulator's edges are medians over 6 cells of the glass alone, which PET-MAD quenched and r²SCAN relaxed. They are from PBE0 with 1/ε∞ of exact exchange, in one snapshot of PET-MAD's zero-point and 300 K vibrations. The channel's edges are HSE06's at r²SCAN's lattice, with the valence edge raised as spin–orbit coupling raises r²SCAN's. The code is our DFT code, but for the channel's lattice and spin–orbit shift and the glass's ε∞, which are VASP's.", "check_against_measurements": {"summary": "This method failed its check, against internal photoemission from one group on 12 channels and photoemission from seven groups on silicon. Between channels, a change in the insulator's conduction edge over the channel's valence edge was 0.68 eV off (root mean square), where 0.5 was allowed and predicting no change gives 0.70. A change of insulator was 0.69 eV off for electrons, against 0.64, and 0.87 for holes, against 0.92. Without silica, both were about twice as far off as predicting no change. Against internal photoemission, the conduction edges of insulators other than silica lay 0.5 eV too low on silicon, on average, and 0.5 eV too high on germanium. Barriers for holes were 0.7 eV too high on average, and Al₂O₃'s and HfO₂'s on silicon 0.9 to 2.3 eV too high. Nine of the alloy channels weren't compared, SiGe among them. The channel's gap, which the barrier for electrons subtracts, is unchecked, as are the density, the permittivity and the bonds.", "properties": {}}, "known_limit": "Where our DFT code holds a lanthanide's 4f shell in the core, it uses pslibrary's PAW files with an added f projector. That projector was set by agreement with VASP, so a repeat in VASP isn't wholly independent.", "caveats": ["The potential feels no long-range field, and it sets where the ions near the interface end up, and so the interface's dipole. Melting eight pairs again in r²SCAN moved their mean barriers by up to 0.7 eV, and the standard errors leave that out.", "A stack has a gap if r²SCAN gives it over 0.3 eV at its one k-point. The others are averaged in, and the mean is unsound if they are the majority.", "The learned potential treated Tm as Lu. DFT has Tm with its 4f shell in the core, so the edges leave out any 4f levels.", "By our own rule, a cell is partly crystallised if its cations' strongest Bragg peak is over half a perfect crystal's. Glassy ones have 0.15 to 0.4 of it, and some lie between.", "The hybrid's gaps of these glasses can miss those of real films by about 2 eV either way. Silica's is 9.9 eV against a measured 8.9 (Afanas'ev and Stesmans, 2000)."], "this_stack": {"electron_barrier_ev": 1.757, "hole_barrier_ev": 2.003, "r2scan_gap_at_one_k_point_ev": 0.192}, "mean_of_all_stacks": {"electron_barrier_ev": 2.286, "hole_barrier_ev": 1.475, "percent_with_a_gap": 50.0}, "partly_crystallised": true, "strongest_bragg_peak_of_the_cations": 0.536, "mean_atom_of_the_channel_faces": {"bonds_to_insulator_anions": 1.688, "bonds_to_insulator_cations": 0.0, "bonds_along_the_face": 0.25, "share_with_under_four_bonds": 0.062}, "largest_force_left_ev_angstrom": 0.258, "quench_ps": 14.1, "structure_from_learned_potential": {"lattice_angstrom": [[11.361, 0.0, 0.0], [0.0, 11.361, 0.0], [0.0, 0.0, 31.219]], "sites_fractional": [["Ge", 0.9595, 0.9963, 0.459], ["Ge", 0.2998, 0.3085, 0.4466], ["Ge", 0.0439, 0.541, 0.4683], ["Ge", 0.2437, 0.7569, 0.449], ["Ge", 0.4628, 0.9549, 0.4565], ["Ge", 0.7452, 0.2751, 0.4619], ["Ge", 0.4595, 0.4704, 0.4459], ["Ge", 0.7823, 0.7699, 0.4617], ["Ge", 0.1225, 0.3923, 0.4121], ["Ge", 0.3798, 0.1264, 0.4126], ["Ge", 0.1094, 0.8872, 0.4106], ["Ge", 0.3689, 0.629, 0.4046], ["Ge", 0.6236, 0.3804, 0.4085], ["Ge", 0.8602, 0.1375, 0.4114], ["Ge", 0.6251, 0.8645, 0.4132], ["Ge", 0.8934, 0.6264, 0.4144], ["Ge", 0.001, 0.2529, 0.3672], ["Ge", 0.2477, 0.0047, 0.3663], ["Ge", 0.9995, 0.7535, 0.3642], ["Ge", 0.2462, 0.5009, 0.3618], ["Ge", 0.504, 0.247, 0.3642], ["Ge", 0.7455, 0.0003, 0.3663], ["Ge", 0.5033, 0.7499, 0.3636], ["Ge", 0.7567, 0.5074, 0.3669], ["Ge", 0.125, 0.125, 0.3184], ["Ge", 0.375, 0.375, 0.3184], ["Ge", 0.125, 0.625, 0.3184], ["Ge", 0.375, 0.875, 0.3184], ["Ge", 0.625, 0.125, 0.3184], ["Ge", 0.875, 0.375, 0.3184], ["Ge", 0.625, 0.625, 0.3184], ["Ge", 0.875, 0.875, 0.3184], ["Ge", 0.0, 0.0, 0.2729], ["Ge", 0.25, 0.25, 0.2729], ["Ge", 0.0, 0.5, 0.2729], ["Ge", 0.25, 0.75, 0.2729], ["Ge", 0.5, 0.0, 0.2729], ["Ge", 0.75, 0.25, 0.2729], ["Ge", 0.5, 0.5, 0.2729], ["Ge", 0.75, 0.75, 0.2729], ["Ge", 0.125, 0.375, 0.2274], ["Ge", 0.375, 0.125, 0.2274], ["Ge", 0.125, 0.875, 0.2274], ["Ge", 0.375, 0.625, 0.2274], ["Ge", 0.625, 0.375, 0.2274], ["Ge", 0.875, 0.125, 0.2274], ["Ge", 0.625, 0.875, 0.2274], ["Ge", 0.875, 0.625, 0.2274], ["Ge", 0.0, 0.25, 0.182], ["Ge", 0.25, 0.0, 0.182], ["Ge", 0.0, 0.75, 0.182], ["Ge", 0.25, 0.5, 0.182], ["Ge", 0.5, 0.25, 0.182], ["Ge", 0.75, 0.0, 0.182], ["Ge", 0.5, 0.75, 0.182], ["Ge", 0.75, 0.5, 0.182], ["Ge", 0.125, 0.125, 0.1365], ["Ge", 0.375, 0.375, 0.1365], ["Ge", 0.125, 0.625, 0.1365], ["Ge", 0.375, 0.875, 0.1365], ["Ge", 0.625, 0.125, 0.1365], ["Ge", 0.875, 0.375, 0.1365], ["Ge", 0.625, 0.625, 0.1365], ["Ge", 0.875, 0.875, 0.1365], ["Ge", 0.0011, 0.0013, 0.0865], ["Ge", 0.2516, 0.2435, 0.0867], ["Ge", 0.9984, 0.5026, 0.0935], ["Ge", 0.2451, 0.7512, 0.0893], ["Ge", 0.5015, 0.9998, 0.0861], ["Ge", 0.7509, 0.2462, 0.0897], ["Ge", 0.5076, 0.495, 0.0904], ["Ge", 0.7397, 0.7555, 0.0885], ["Ge", 0.1096, 0.3731, 0.0473], ["Ge", 0.3807, 0.1187, 0.035], ["Ge", 0.1216, 0.8726, 0.0385], ["Ge", 0.3749, 0.6176, 0.0488], ["Ge", 0.6252, 0.3635, 0.0421], ["Ge", 0.8779, 0.1348, 0.0392], ["Ge", 0.619, 0.8762, 0.0344], ["Ge", 0.8613, 0.6135, 0.05], ["Ge", 0.9583, 0.3058, 0.9959], ["Ge", 0.2728, 0.967, 0.9872], ["Ge", 0.9695, 0.7409, 0.0024], ["Ge", 0.2607, 0.4739, 0.0067], ["Ge", 0.5226, 0.2409, 0.9853], ["Ge", 0.7409, 0.0308, 0.9885], ["Ge", 0.455, 0.7555, 0.9943], ["Ge", 0.7829, 0.4581, 0.0014], ["Tm", 0.5895, 0.5619, 0.6522], ["O", 0.5173, 0.6686, 0.9503], ["O", 0.5007, 0.4182, 0.862], ["O", 0.3925, 0.165, 0.7943], ["Tm", 0.3545, 0.909, 0.5449], ["Tm", 0.6252, 0.2797, 0.5764], ["O", 0.1466, 0.027, 0.7959], ["O", 0.8476, 0.6701, 0.798], ["Tm", 0.1436, 0.6539, 0.5544], ["O", 0.4807, 0.0876, 0.874], ["Tm", 0.1931, 0.1986, 0.7671], ["O", 0.3222, 0.351, 0.9768], ["Tm", 0.7138, 0.6941, 0.9342], ["O", 0.0956, 0.8291, 0.8885], ["O", 0.2646, 0.0716, 0.5715], ["O", 0.6048, 0.3525, 0.6428], ["O", 0.6286, 0.6307, 0.8735], ["O", 0.7477, 0.5061, 0.6808], ["O", 0.4844, 0.8591, 0.5895], ["N", 0.7043, 0.1972, 0.51], ["Tm", 0.0754, 0.0411, 0.562], ["Tm", 0.7605, 0.2834, 0.7961], ["Tm", 0.3137, 0.7316, 0.8113], ["Tm", 0.9491, 0.5068, 0.9223], ["Tm", 0.0979, 0.8387, 0.6416], ["O", 0.7442, 0.6919, 0.5125], ["O", 0.0716, 0.8466, 0.7071], ["O", 0.9554, 0.6216, 0.5691], ["O", 0.7957, 0.3635, 0.5725], ["O", 0.5155, 0.9728, 0.7454], ["O", 0.3392, 0.6458, 0.8784], ["N", 0.7578, 0.5065, 0.9466], ["O", 0.064, 0.0414, 0.6344], ["O", 0.6876, 0.4527, 0.8073], ["N", 0.1119, 0.7574, 0.7863], ["Tm", 0.8486, 0.0095, 0.6351], ["N", 0.3502, 0.8412, 0.9583], ["O", 0.7149, 0.8045, 0.7521], ["Tm", 0.7452, 0.31, 0.6884], ["O", 0.0568, 0.2371, 0.5738], ["Tm", 0.6979, 0.019, 0.5352], ["O", 0.6423, 0.8613, 0.8972], ["O", 0.5215, 0.9726, 0.5099], ["O", 0.704, 0.9823, 0.6766], ["O", 0.8653, 0.6946, 0.8957], ["O", 0.2347, 0.1785, 0.8704], ["Tm", 0.1945, 1.0, 0.8764], ["O", 0.5235, 0.3209, 0.9358], ["N", 0.3381, 0.8661, 0.4753], ["O", 0.0077, 0.0563, 0.8807], ["O", 0.5564, 0.5811, 0.7404], ["Tm", 0.7117, 0.7953, 0.8306], ["O", 0.9125, 0.8098, 0.6319], ["O", 0.7196, 0.23, 0.8687], ["O", 0.7324, 0.6132, 0.5998], ["O", 0.8592, 0.8156, 0.9708], ["O", 0.0812, 0.8494, 0.564], ["Tm", 0.6867, 0.4186, 0.886], ["O", 0.5313, 0.7475, 0.6667], ["O", 0.2798, 0.3866, 0.8885], ["O", 0.437, 0.3374, 0.5768], ["N", 0.1307, 0.6524, 0.7962], ["Tm", 0.2624, 0.077, 0.6488], ["O", 0.1447, 0.3708, 0.7896], ["O", 0.8527, 0.3763, 0.4859], ["O", 0.8109, 0.0387, 0.9354], ["Tm", 0.8241, 0.5215, 0.5386], ["O", 0.0383, 0.6478, 0.9638], ["Tm", 0.0304, 0.2483, 0.6481], ["Tm", 0.9102, 0.2258, 0.8848], ["Tm", 0.4663, 0.7839, 0.8948], ["O", 0.8535, 0.1939, 0.6543], ["Tm", 0.2066, 0.912, 0.7428], ["O", 0.267, 0.5614, 0.9596], ["N", 0.016, 0.3123, 0.9403], ["O", 0.9223, 0.6205, 0.7141], ["Tm", 0.4211, 0.3216, 0.649], ["Tm", 0.5581, 0.9776, 0.6364], ["N", 0.1564, 0.6543, 0.4815], ["Tm", 0.9251, 0.8982, 0.9101], ["Tm", 0.3652, 0.504, 0.7304], ["O", 0.6628, 0.1996, 0.7407], ["O", 0.3411, 0.7818, 0.7465], ["O", 0.8793, 0.0535, 0.5676], ["O", 0.5142, 0.7632, 0.8135], ["Tm", 0.5305, 0.7765, 0.7349], ["O", 0.8825, 0.8773, 0.8428], ["O", 0.4479, 0.1253, 0.6578], ["Tm", 0.3713, 0.7288, 0.6268], ["Tm", 0.2423, 0.2769, 0.5646], ["Tm", 0.0381, 0.432, 0.7348], ["O", 0.7254, 0.8768, 0.5818], ["O", 0.5014, 0.6047, 0.5923], ["Tm", 0.4105, 0.4795, 0.9231], ["Tm", 0.1885, 0.4915, 0.6445], ["Tm", 0.4732, 0.9905, 0.815], ["O", 0.3991, 0.3259, 0.718], ["O", 0.3891, 0.5157, 0.6583], ["Tm", 0.1875, 0.6937, 0.9234], ["O", 0.6204, 0.1211, 0.9653], ["Tm", 0.6538, 0.0611, 0.8918], ["Tm", 0.6174, 0.7321, 0.5663], ["O", 0.2742, 0.2932, 0.5008], ["O", 0.1904, 0.5186, 0.7112], ["Tm", 0.2009, 0.2536, 0.9325], ["O", 0.1745, 0.6705, 0.627], ["O", 0.6324, 0.1009, 0.5925], ["N", 0.8569, 0.8949, 0.4888], ["O", 0.8937, 0.9768, 0.7521], ["Tm", 0.2044, 0.4859, 0.8368], ["O", 0.5056, 0.5154, 0.4976], ["O", 0.6627, 0.9907, 0.8201], ["O", 0.3205, 0.719, 0.5568], ["O", 0.0877, 0.5758, 0.8802], ["O", 0.2341, 0.2802, 0.6361], ["Tm", 0.897, 0.2366, 0.5364], ["Tm", 0.7619, 0.5541, 0.7504], ["O", 0.8732, 0.4099, 0.8714], ["Tm", 0.7113, 0.9999, 0.7453], ["O", 0.3402, 0.8895, 0.8506], ["Tm", 0.5361, 0.5577, 0.8185], ["Tm", 0.8929, 0.8034, 0.562], ["O", 0.2725, 0.0787, 0.7184], ["Tm", 0.9192, 0.7883, 0.7444], ["O", 0.916, 0.2007, 0.8159], ["O", 0.2864, 0.8937, 0.6444], ["O", 0.355, 0.5436, 0.7977], ["Tm", 0.4042, 0.2492, 0.8573], ["Tm", 0.888, 0.5958, 0.646], ["Tm", 0.9645, 0.0261, 0.8116], ["Tm", 0.9805, 0.7026, 0.8442], ["O", 0.0058, 0.4399, 0.6531], ["O", 0.2183, 0.4769, 0.5718], ["O", 0.8455, 0.3808, 0.7447], ["O", 0.2119, 0.0557, 0.9451], ["O", 0.0198, 0.095, 0.4978], ["Tm", 0.4626, 0.1517, 0.7299], ["O", 0.0823, 0.2569, 0.7145], ["Tm", 0.3957, 0.5131, 0.5508]]}, "structure_after_r2scan": {"lattice_angstrom": [[11.361, 0.0, 0.0], [0.0, 11.361, 0.0], [0.0, 0.0, 31.219]], "sites_fractional": [["Ge", 0.9611, 0.9954, 0.461], ["Ge", 0.3078, 0.3195, 0.45], ["Ge", 0.0448, 0.5372, 0.4721], ["Ge", 0.2436, 0.7498, 0.4508], ["Ge", 0.4665, 0.9435, 0.4588], ["Ge", 0.7478, 0.2709, 0.4611], ["Ge", 0.474, 0.4723, 0.4465], ["Ge", 0.7846, 0.7721, 0.4629], ["Ge", 0.1246, 0.3911, 0.4135], ["Ge", 0.3793, 0.1257, 0.4171], ["Ge", 0.1108, 0.8855, 0.4115], ["Ge", 0.3726, 0.6264, 0.4055], ["Ge", 0.6292, 0.3772, 0.407], ["Ge", 0.8649, 0.1359, 0.411], ["Ge", 0.6277, 0.8636, 0.4126], ["Ge", 0.8945, 0.6253, 0.4155], ["Ge", 0.0041, 0.2541, 0.3672], ["Ge", 0.2492, 0.0056, 0.368], ["Ge", 0.9996, 0.7528, 0.3651], ["Ge", 0.2467, 0.5, 0.3629], ["Ge", 0.5012, 0.2442, 0.3655], ["Ge", 0.7477, 0.0009, 0.3663], ["Ge", 0.5026, 0.7494, 0.3638], ["Ge", 0.7592, 0.5084, 0.3666], ["Ge", 0.125, 0.125, 0.3184], ["Ge", 0.375, 0.375, 0.3184], ["Ge", 0.125, 0.625, 0.3184], ["Ge", 0.375, 0.875, 0.3184], ["Ge", 0.625, 0.125, 0.3184], ["Ge", 0.875, 0.375, 0.3184], ["Ge", 0.625, 0.625, 0.3184], ["Ge", 0.875, 0.875, 0.3184], ["Ge", 0.0, 0.0, 0.2729], ["Ge", 0.25, 0.25, 0.2729], ["Ge", 0.0, 0.5, 0.2729], ["Ge", 0.25, 0.75, 0.2729], ["Ge", 0.5, 0.0, 0.2729], ["Ge", 0.75, 0.25, 0.2729], ["Ge", 0.5, 0.5, 0.2729], ["Ge", 0.75, 0.75, 0.2729], ["Ge", 0.125, 0.375, 0.2274], ["Ge", 0.375, 0.125, 0.2274], ["Ge", 0.125, 0.875, 0.2274], ["Ge", 0.375, 0.625, 0.2274], ["Ge", 0.625, 0.375, 0.2274], ["Ge", 0.875, 0.125, 0.2274], ["Ge", 0.625, 0.875, 0.2274], ["Ge", 0.875, 0.625, 0.2274], ["Ge", 0.0, 0.25, 0.182], ["Ge", 0.25, 0.0, 0.182], ["Ge", 0.0, 0.75, 0.182], ["Ge", 0.25, 0.5, 0.182], ["Ge", 0.5, 0.25, 0.182], ["Ge", 0.75, 0.0, 0.182], ["Ge", 0.5, 0.75, 0.182], ["Ge", 0.75, 0.5, 0.182], ["Ge", 0.125, 0.125, 0.1365], ["Ge", 0.375, 0.375, 0.1365], ["Ge", 0.125, 0.625, 0.1365], ["Ge", 0.375, 0.875, 0.1365], ["Ge", 0.625, 0.125, 0.1365], ["Ge", 0.875, 0.375, 0.1365], ["Ge", 0.625, 0.625, 0.1365], ["Ge", 0.875, 0.875, 0.1365], ["Ge", 0.0035, 0.0005, 0.0876], ["Ge", 0.2531, 0.2438, 0.0879], ["Ge", 0.9996, 0.4996, 0.0948], ["Ge", 0.246, 0.7537, 0.091], ["Ge", 0.5052, 0.9966, 0.0883], ["Ge", 0.7514, 0.2457, 0.0897], ["Ge", 0.5107, 0.4927, 0.0912], ["Ge", 0.7447, 0.751, 0.0894], ["Ge", 0.1142, 0.3747, 0.0484], ["Ge", 0.3806, 0.1127, 0.0392], ["Ge", 0.1247, 0.8729, 0.0394], ["Ge", 0.3813, 0.6243, 0.053], ["Ge", 0.6254, 0.3615, 0.0405], ["Ge", 0.8822, 0.1326, 0.0408], ["Ge", 0.6264, 0.8737, 0.0377], ["Ge", 0.8632, 0.6069, 0.0506], ["Ge", 0.9696, 0.2989, 0.9969], ["Ge", 0.2812, 0.9658, 0.9899], ["Ge", 0.9784, 0.7348, 0.0063], ["Ge", 0.2662, 0.4863, 0.0121], ["Ge", 0.5188, 0.2199, 0.9888], ["Ge", 0.7461, 0.0232, 0.9931], ["Ge", 0.469, 0.7541, 0.9982], ["Ge", 0.7918, 0.4482, 0.0013], ["Tm", 0.588, 0.5531, 0.6447], ["O", 0.5363, 0.6721, 0.9538], ["O", 0.53, 0.4131, 0.8722], ["O", 0.4134, 0.1586, 0.8019], ["Tm", 0.3501, 0.9035, 0.5463], ["Tm", 0.6163, 0.2831, 0.5711], ["O", 0.1474, 0.0069, 0.799], ["O", 0.8352, 0.6494, 0.7965], ["Tm", 0.1345, 0.6499, 0.5584], ["O", 0.5087, 0.0779, 0.8787], ["Tm", 0.1659, 0.1878, 0.7717], ["O", 0.3339, 0.3629, 0.9865], ["Tm", 0.7295, 0.6869, 0.9346], ["O", 0.1175, 0.8507, 0.9077], ["O", 0.2595, 0.0634, 0.5747], ["O", 0.6026, 0.3467, 0.6392], ["O", 0.6727, 0.6212, 0.8703], ["O", 0.74, 0.4992, 0.6795], ["O", 0.4703, 0.8563, 0.5951], ["N", 0.7026, 0.1944, 0.509], ["Tm", 0.0683, 0.0322, 0.5647], ["Tm", 0.7737, 0.2625, 0.7927], ["Tm", 0.3216, 0.7245, 0.8175], ["Tm", 0.9763, 0.5081, 0.9303], ["Tm", 0.0908, 0.8318, 0.647], ["O", 0.744, 0.6961, 0.5137], ["O", 0.0749, 0.8314, 0.7139], ["O", 0.9473, 0.612, 0.573], ["O", 0.7909, 0.3656, 0.5722], ["O", 0.5136, 0.9647, 0.7496], ["O", 0.3654, 0.6502, 0.8843], ["N", 0.7726, 0.4943, 0.946], ["O", 0.0609, 0.0334, 0.6382], ["O", 0.6946, 0.4295, 0.8073], ["N", 0.1123, 0.7408, 0.7951], ["Tm", 0.8475, 0.0023, 0.6374], ["N", 0.3676, 0.8445, 0.9638], ["O", 0.7149, 0.8004, 0.7539], ["Tm", 0.737, 0.3, 0.6863], ["O", 0.0534, 0.23, 0.5763], ["Tm", 0.7024, 0.0159, 0.5346], ["O", 0.6605, 0.8549, 0.8967], ["O", 0.5288, 0.9445, 0.5134], ["O", 0.6978, 0.9797, 0.6762], ["O", 0.8986, 0.6826, 0.9051], ["O", 0.2355, 0.1862, 0.8743], ["Tm", 0.1958, 0.0031, 0.8778], ["O", 0.4762, 0.27, 0.9373], ["N", 0.3406, 0.8571, 0.4765], ["O", 0.0003, 0.051, 0.8794], ["O", 0.56, 0.5773, 0.7505], ["Tm", 0.7161, 0.7898, 0.8293], ["O", 0.9042, 0.8002, 0.6377], ["O", 0.7693, 0.2317, 0.869], ["O", 0.7252, 0.6219, 0.5981], ["O", 0.865, 0.8018, 0.9747], ["O", 0.0659, 0.8411, 0.5702], ["Tm", 0.7278, 0.4269, 0.8794], ["O", 0.5249, 0.7223, 0.6701], ["O", 0.2987, 0.3895, 0.8948], ["O", 0.428, 0.3346, 0.5781], ["N", 0.1377, 0.6394, 0.8068], ["Tm", 0.2604, 0.0713, 0.6535], ["O", 0.1388, 0.366, 0.793], ["O", 0.8524, 0.3721, 0.4864], ["O", 0.8159, 0.015, 0.942], ["Tm", 0.82, 0.5192, 0.536], ["O", 0.0629, 0.6405, 0.972], ["Tm", 0.028, 0.2421, 0.6497], ["Tm", 0.9612, 0.2404, 0.8753], ["Tm", 0.4745, 0.8004, 0.9005], ["O", 0.8522, 0.1852, 0.6562], ["Tm", 0.2238, 0.8984, 0.7411], ["O", 0.2917, 0.5707, 0.9651], ["N", 0.0336, 0.308, 0.9423], ["O", 0.9196, 0.6075, 0.7152], ["Tm", 0.4209, 0.3159, 0.6504], ["Tm", 0.5594, 0.985, 0.6329], ["N", 0.1589, 0.6502, 0.485], ["Tm", 0.9361, 0.8812, 0.9122], ["Tm", 0.3713, 0.5048, 0.7337], ["O", 0.6639, 0.1887, 0.7405], ["O", 0.3455, 0.7548, 0.7507], ["O", 0.8746, 0.0514, 0.5706], ["O", 0.5208, 0.763, 0.8188], ["Tm", 0.5323, 0.7668, 0.7365], ["O", 0.8998, 0.8428, 0.8431], ["O", 0.4442, 0.1209, 0.6612], ["Tm", 0.365, 0.7225, 0.6303], ["Tm", 0.2374, 0.2723, 0.5663], ["Tm", 0.0349, 0.4271, 0.7352], ["O", 0.7125, 0.8792, 0.5857], ["O", 0.4894, 0.6036, 0.5884], ["Tm", 0.4292, 0.4756, 0.9301], ["Tm", 0.1891, 0.4858, 0.6476], ["Tm", 0.4869, 0.9864, 0.8193], ["O", 0.4197, 0.329, 0.7199], ["O", 0.3868, 0.5104, 0.6597], ["Tm", 0.2055, 0.6964, 0.9275], ["O", 0.6302, 0.1157, 0.9692], ["Tm", 0.6869, 0.0603, 0.8918], ["Tm", 0.6033, 0.7355, 0.5636], ["O", 0.2876, 0.3392, 0.5055], ["O", 0.1935, 0.5073, 0.7153], ["Tm", 0.2266, 0.2555, 0.9398], ["O", 0.1691, 0.6655, 0.631], ["O", 0.6243, 0.1073, 0.5892], ["N", 0.8566, 0.8967, 0.4909], ["O", 0.8919, 0.9653, 0.7512], ["Tm", 0.2126, 0.4712, 0.8411], ["O", 0.5201, 0.5035, 0.4999], ["O", 0.6876, 0.9961, 0.8207], ["O", 0.3062, 0.725, 0.5607], ["O", 0.1125, 0.5772, 0.8861], ["O", 0.232, 0.2728, 0.638], ["Tm", 0.8954, 0.2366, 0.5376], ["Tm", 0.7541, 0.5376, 0.7492], ["O", 0.919, 0.4393, 0.867], ["Tm", 0.7107, 0.9926, 0.7441], ["O", 0.3458, 0.8914, 0.8548], ["Tm", 0.5449, 0.5493, 0.8231], ["Tm", 0.8785, 0.7911, 0.5677], ["O", 0.2707, 0.0817, 0.7238], ["Tm", 0.919, 0.7739, 0.7472], ["O", 0.9508, 0.1933, 0.8073], ["O", 0.2767, 0.8849, 0.6611], ["O", 0.3632, 0.5287, 0.8041], ["Tm", 0.4235, 0.2433, 0.8668], ["Tm", 0.8841, 0.5858, 0.6468], ["Tm", 0.9623, 0.0045, 0.812], ["Tm", 0.9617, 0.6462, 0.8444], ["O", 0.0055, 0.4328, 0.6571], ["O", 0.2112, 0.4726, 0.5759], ["O", 0.8422, 0.3675, 0.7419], ["O", 0.2328, 0.0603, 0.9477], ["O", 0.0196, 0.0931, 0.5005], ["Tm", 0.4582, 0.1494, 0.7348], ["O", 0.0778, 0.2508, 0.7162], ["Tm", 0.3833, 0.5017, 0.5468]]}, "definitions": "The barrier for holes is the channel's valence edge less the insulator's, and that for electrons is the insulator's conduction edge less the channel's. By our own rule, the glass's valence edge passes over one filled level for every 20 anions, which in oxides usually puts it 0.2 to 0.7 eV under the highest, and with nitrogen can put it further. Its conduction edge passes over up to as many empty levels that are spread over fewer than ten atoms.", "run_times": ["r²SCAN and HSE06 on the channel's crystal in our DFT code (8 atoms): 44 s on 16 vCPUs (Intel Xeon).", "melt, quench and vibrations of the glass with PET-MAD, 6 runs (102 atoms): 1,626 to 2,265 s each on 4 vCPUs (AMD EPYC).", "r²SCAN relaxation of the glass in our DFT code, 6 runs (102 atoms): 240 to 952 s each on 16 vCPUs (AMD EPYC, Intel Xeon).", "levels of the glass in our DFT code, once with HSE06 and twice with dielectric-dependent PBE0, 6 runs (102 atoms): 268 to 983 s each on 16 vCPUs (AMD EPYC, Intel Xeon).", "melt and quench of the insulator on the channel with PET-MAD, 10 runs (227 atoms): 635 to 1,503 s each on 16 vCPUs (AMD EPYC, Intel Xeon).", "r²SCAN relaxation of the stack in our DFT code, 10 runs (227 atoms): 363 to 1,202 s each on 16 vCPUs (AMD EPYC, Intel Xeon)."]}